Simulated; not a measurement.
{"formula": "MgCr2O4", "space_group": "Cmcm", "property": "dielectric response", "method": {"name": "r²SCAN+U (U = 1 eV on Cr) finite displacements for the vibrations and the Born charges, by forces and Berry phases, and HSE06 perturbation theory for the electronic permittivity, at 0 K, in its magnetic order and averaged over that order's domains", "program": "dft", "known_error": "In our tests of this method on magnetic insulators in which HSE06 gave a value, most of them with a U, the electronic permittivity was typically 5% from the measured one (12 crystals, whose mean errors reached 10%), and the static one typically 7% (15, many measured at room temperature, whose mean errors reached 21%)."}, "notes": ["Perturbation theory here doesn't take r²SCAN with spin, so the electronic permittivity is HSE06's, on the same structure.", "The indices and the reflectance, at normal incidence, hold well below the gap and above the vibrations, and the polarisability is by Clausius and Mossotti's relation. A single permittivity is a mean over directions, and the single index and the reflectance follow from the mean electronic permittivity. The principal indices are listed lowest first, and the birefringence is their spread.", "Tensors have x along a and y in the plane of a and b, and a Born tensor is that of the atom at its site's listed position, with a row for each direction of the field. An element's sites are numbered in the structure's order.", "The listed frequencies are harmonic, at Γ and transverse, with each degenerate set given once. Stability away from Γ wasn't calculated.", "The remaining notes are on the crystal's structure and ground state.", "A real form can lie above another if it is made at high pressure or temperature. DFT can also misrank two forms, as r²SCAN puts rutile above anatase, and hcp Co above bcc.", "In our tests on oxides, the gap in r²SCAN with a U missed measured ones by 0.5 eV on average, and was about as often too wide as too narrow.", "r²SCAN+U can choose the wrong magnetic order, or give one to a crystal that really has none."], "caution": "The crystal's structure or ground state is in some doubt; see the notes after the results.", "values": {"static_permittivity": 15.9, "electronic_permittivity": 4.6, "ionic_permittivity": 11.3, "refractive_index": 2.15, "principal_refractive_indices": [2.125, 2.13, 2.181], "birefringence": 0.056, "reflectance_below_the_gap": 0.133, "electronic_polarisability_Å3_per_formula_unit": 8.54, "static_permittivity_tensor": [[13.2, 0, 0], [0, 11.5, 0], [0, 0, 23.2]], "electronic_permittivity_tensor": [[4.76, 0, 0], [0, 4.54, 0], [0, 0, 4.52]], "born_charges_e": [{"site": "Mg", "mean": 2.39, "tensor": [[2.16, 0, 0], [0, 2.5, 0], [0, 0, 2.51]]}, {"site": "Cr", "mean": 3.19, "tensor": [[3.49, 0, 0], [0, 3.12, 0.28], [0, 0.57, 2.95]]}, {"site": "O1", "mean": -2.44, "tensor": [[-3.14, 0, 0], [0, -2.71, 0.86], [0, 0.7, -1.47]]}, {"site": "O2", "mean": -2.11, "tensor": [[-1.32, 0, 0], [0, -1.82, 0], [0, 0, -3.17]]}, {"site": "O3", "mean": -2.11, "tensor": [[-2.33, 0, 0], [0, -2.11, 0.1], [0, 0.11, -1.89]]}], "infrared_active_frequencies_cm-1": [93, 189, 191, 226, 276, 346, 395, 421, 452, 456, 498, 503, 523, 539, 572, 626, 650, 669], "permittivity_that_each_adds": [2.43, 0.34, 2.43, 0.05, 0.52, 0.03, 0.12, 0.0, 2.47, 0.52, 0.0, 1.59, 0.48, 0.0, 0.31, 0.0, 0.02, 0.03], "other_optical_frequencies_cm-1": [74, 157, 223, 248, 248, 252, 286, 353, 386, 426, 429, 444, 463, 468, 479, 491, 511, 550, 556, 619, 702], "highest_polar_longitudinal_frequency_cm-1": 754}, "measured": ["Measured on MgCr2O4 (Fd-3m): highest zone-centre phonon 684 cm⁻¹ (single crystal, Raman).", "Measured on MgCr2O4 (Fd-3m): refractive index 2.08 (at 589 nm).", "Measured on MgCr2O4 (picrochromite, cubic, Fd-3m): refractive index 2 (at 589 nm).", "Measured on MgCr2O4 (spinel, Fd-3m): static permittivity 10."], "structure": {"cell": {"a": 2.839, "b": 9.535, "c": 9.691}, "sites": [["Mg", "4c", 0, 0.1121, 0.25], ["Cr", "8f", 0, 0.367, 0.0719], ["O", "4a", 0, 0, 0], ["O", "4c", 0, 0.4617, 0.25], ["O", "8f", 0, 0.2718, 0.6142]], "relaxed_in": "r²SCAN+U (U = 1 eV on Cr)", "starting_structure": "a calculated one from the Materials Project"}, "ground_state": {"method": "r²SCAN+U", "program": "dft", "energy_above_hull_meV_per_atom": 97, "magnetic_order": "antiferromagnetic"}, "notes_on_the_results": {"notes": ["Of the 11.3 that the ions add to the mean permittivity, 2.47 comes from the vibration at 452 cm⁻¹ (kinetic energy 67% O and 29% Cr), 2.43 from that at 93 cm⁻¹ (43% O, 36% Cr and 21% Mg) and 2.43 from that at 191 cm⁻¹ (49% Mg, 28% Cr and 23% O). The polar vibrations' mean frequency, weighted by what each adds and taken over inverse squares, is 170 cm⁻¹.", "The lowest optical vibration's kinetic energy is 66% Cr and 34% O, and the highest one's 84% O and 10% Cr.", "The structure's symmetry forbids piezoelectricity.", "For comparison, the crystal was relaxed again and calculated wholly in PBEsol, with a U of 2.8 eV on Cr. Its volume there is 0.4% smaller. Its gap on the k-mesh is then 2.46 eV. That gives a mean electronic permittivity of 5.57 and a static one of 17.3, with the lowest vibration at 73 cm⁻¹. That relaxation, and any run in PBEsol with phonons or Berry phases, count in this record's times, but not in its values.", "The remaining notes are on the crystal's structure and ground state.", "The crystal lies 97 meV per atom above another structure of this formula, a measured one (COD 1543900) in space group Fd-3m.", "In rougher runs, whose k-points may differ, another magnetic order lies only 1.0 meV per Cr below the one that is given, and has a gap in r²SCAN+U that is about 0.4 eV narrower."]}, "run_times": {"this_property": ["r²SCAN+U finite-difference Γ-point phonons with their ground state (28 atoms, 60 k-points, spin-polarised): 5.9 min on 16 vCPUs (AMD EPYC).", "r²SCAN+U single point with Berry-phase polarisation, 24 runs (28 atoms, 90 k-points, spin-polarised): 12 to 43 s each on 16 vCPUs, summing to 13 min.", "HSE06 single point (28 atoms, 20 k-points, spin-polarised): 35 s on 16 vCPUs (AMD EPYC).", "HSE06 DFPT permittivity and Born charges with their ground state (28 atoms, 20 k-points, further k-points of its own for the field's response, spin-polarised): 5.8 min on 32 vCPUs (AMD EPYC).", "PBEsol+U single point (28 atoms, 40 k-points, spin-polarised): 14 s on 4 vCPUs (AMD EPYC).", "PBEsol+U single point (28 atoms, 168 k-points, spin-polarised): 13 s on 16 vCPUs (AMD EPYC).", "PBEsol+U relaxation (28 atoms, 40 k-points, spin-polarised, 5 steps): 13 s on 16 vCPUs (AMD EPYC).", "PBEsol+U single point with band energies, 3 runs (28 atoms, 168 k-points, spin-polarised): from 23 s (bands at 25 k-points) to 45 s (bands at 109 k-points) on 16 vCPUs (AMD EPYC), summing to 92 s.", "PBEsol+U DFPT Γ-point phonons, permittivity and Born charges with their ground state (28 atoms, 60 k-points, further k-points of its own for the field's response, spin-polarised): 3.8 min on 16 vCPUs (AMD EPYC).", "Together these used 9.9 vCPU-hours."]}}